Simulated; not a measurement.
{"formula": "FrLiAmO3", "space_group": "Cmcm", "property": "orbital make-up of the electronic states", "method": {"name": "r²SCAN, with Löwdin's projections of the states", "program": "our DFT code", "known_error": "In our tests on 61 crystals, our DFT code and VASP agreed within 0.05 eV on a centre and 1 point on a share nine times in ten, but another choice of orbitals often changes a share by 10 to 60% of itself, and typically moves a centre by 0.1 eV, or by 0.3 for an early metal's d and 0.7 for a metal's p."}, "notes": ["Our DFT code projects the states on free atoms' orbitals, made orthogonal by Löwdin's method, and our own script averages over energy, so counts and shares are approximate.", "A shell's centre is the mean energy of the middle 80% of its filled states, over all its element's atoms, and its marks are the means around their 10% and 90% points. Its count includes its share of the bonds, so a formally empty shell has one too.", "What a shell has below the lowest energy that is counted, as in the 2s bands of N, O and F, is left out, so its count can be short.", "Energies are from the Fermi level, and states are counted down to −12 eV. A shell may have gaps between its marks, so its centre is a mean and needn't be a level. Weight in a distant band can pull a mark far out, and the centre too.", "In reality the 5f states of Am are much changed by spin–orbit coupling and by correlation, which are left out, so their figures are only a rough guide.", "Densities of states are of both spins, and are converged to about 5%, except beside narrow peaks and in dips. Those at the Fermi level are averaged over about 0.1 eV, so beside a steep edge they take in its tail.", "The empty d shell of Fr isn't projected on, though those of Ca, Sr and Ba are. So the other atoms' figures take in part of that weight, and can read up to about a fifth higher than they would beside one of those three.", "The rest of the states lies in shells that aren't named, such as most elements' outer s, or in no orbital, as between the atoms. Most metals' empty p shells aren't projected on, so their neighbours' counts and shares take in part of that weight.", "The d shell of Am is wide enough to take in part of the neighbours' states, so its weight in the filled states and at the Fermi level can be too high.", "The remaining notes are on the crystal's structure and ground state.", "Nearly all the compounds of Am and Fr from which the hull is built are copies of like elements' compounds, so a missing competing phase is likelier than usual.", "A partly filled 5f shell has several states in r²SCAN, and a calculation can end in one that is up to 0.1 eV per atom above the lowest, with another gap and another ranking of the magnetic orders. In our tests against measurement, r²SCAN bound trivalent americium too weakly, by about 0.8 eV for each Am atom, and tetravalent by 0.4. So it can make americium divalent where it really isn't.", "The ground state's moments on americium are the spins alone, without the orbital moments that spin–orbit coupling brings. In trivalent americium, the usual kind, the orbital moment cancels the spin, so americium may really have no moment.", "r²SCAN can give a metal moments that are too large, or that the real one lacks, and can choose the wrong order."], "caution": "The crystal's structure or ground state is in some doubt; see the notes after the results.", "structure": {"cell": {"a": 3.577, "b": 13.296, "c": 8.93}, "sites": [["Fr", "4c", 0, 0.2656, 0.25], ["Li", "4c", 0, 0.5421, 0.25], ["Am", "4a", 0, 0, 0], ["O", "4c", 0, 0.9734, 0.25], ["O", "8f", 0, 0.4033, 0.5503]], "relaxed_in": "r²SCAN", "starting_structure": "a guess, made by putting other elements into another crystal's structure, with its cell estimated from like compounds, by learned potentials and a fit to DFT's volumes"}, "values": {"filled_shells": {"Am 6d": {"electrons_per_atom": 1.4, "centre_eV": -3.98, "lower_mark_eV": -6.0, "upper_mark_eV": -2.8}, "Am 5f": {"electrons_per_atom": 6.0, "centre_eV": -1.54, "lower_mark_eV": -3.4, "upper_mark_eV": -0.5}, "O 2p": {"electrons_per_atom": 4.9, "centre_eV": -3.26, "lower_mark_eV": -4.4, "upper_mark_eV": -2.2}}, "states_at_the_fermi_level_per_eV_per_atom": 0.26, "mean_states_per_eV_per_atom_in_ranges_from_the_fermi_level": {"−1.5 to 0 eV": 0.54, "−0.3 to 0 eV": 0.22, "0 to 0.3 eV": 0.25, "0 to 1.5 eV": 0.22}, "shares_at_the_fermi_level_percent": {"Am 5f": 72, "O 2p": 22, "Am 6d": 3, "the rest": 4}, "states_at_the_fermi_level_per_eV_per_atom_of_its_element": {"Am 6d": 0.043, "Am 5f": 1.12, "O 2p": 0.11}}, "ground_state": {"method": "r²SCAN", "program": "our DFT code", "energy_above_hull_meV_per_atom": 0, "magnetic_order": "ferromagnetic", "kind_of_order_is_decided_in_this_method": false}, "notes_on_the_results": {"notes": ["Within 1.5 eV of the Fermi level the density of states, per eV and atom and averaged over about 0.1 eV, is highest (1.23) at −1.10 eV. It stays above half of that from −1.38 to −0.78 eV. Within 1.5 eV of the Fermi level it is lowest (0.000) at the upper end of that range.", "The remaining notes are on the crystal's structure and ground state.", "The magnetic order is undecided, since the lowest states are too close to rank with confidence.", "r²SCAN puts the filled 5f levels of americium too high and the empty ones too low, which can close a gap, and then makes its magnetic order unreliable. Such salts are usually insulators, so the real crystal may well have a gap."]}, "run_times": {"this_property": ["Our DFT code, r²SCAN single point with density of states (12 atoms, 400 k-points, 2,888-point k-mesh for the density of states, spin-polarised): 4.2 min on 16 vCPUs (Intel Xeon)."]}}